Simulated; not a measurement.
{"step": "Rh(EtCp)(CO)2* → Rh(CO)2* + (EtCp)*", "abbreviations": {"EtCp": "ethylcyclopentadienyl, C7H9"}, "face": "Rh(111)", "about": "Part of a network of reactions for the thermal atomic layer deposition of Rh on itself. The slab was cut from the crystal at rev-vdW-DF2's lattice (a = 3.811 Å), and is 6.6 Å thick, with its lowest 50% of atoms held. In rev-vdW-DF2's tests of this slab with Cl, CO and an adatom, a finer k-mesh than the energies' moved an energy of adsorption by up to 0.01 eV (0.6%), a wider cell (where the site was the same) by 0.04 eV (2.1%), and more held layers by 0.06 eV (3.0%), where the percentages are of those energies' mean size. The clean slab has no moment in rev-vdW-DF2, but r²SCAN+rVV10 has a magnetic state that is 3 meV an atom lower, which isn't used.", "method": "Plane-wave PAW DFT in our DFT code. rev-vdW-DF2 made the structures and vibrations, from starts that learned potentials proposed, and r²SCAN+rVV10, optB88-vdW and RPBE are single points on those structures. optB88-vdW is close kin to rev-vdW-DF2, so their agreement shows little, and RPBE has no dispersion, so it binds large fragments too weakly. A star marks what is adsorbed. Each fragment is alone in its cell on a clean face, where a film that grows is crowded and rough. Energies are electronic, with no zero-point energy unless they say so. The slab is Rh100, with its lowest 50 atoms held, in a cell of 1.57 nm² by 27.5 Å, with a dipole correction. Its k-mesh is 2×2 shifted for structures and 3×3 for energies, which are extrapolated from a Gaussian smearing of 0.2 eV. Each energy had a search for lower electronic states. rev-vdW-DF2's also tested for a magnet, and the other methods have spin only where it found one. Wavenumbers are with the slab held still, so by the reduced mass the stretch of a bond to one of its atoms is too low, by up to about half where that atom is much the lighter. Reactants and products are each at their lowest found, and apart, from runs that aren't among those timed here. For a metal complex that any cycle doses, a whole silane, H2, O2, O3 and N2O, that is only among the forms in which it lands from the gas. Free molecules and solids were relaxed in rev-vdW-DF2 too, in cells and meshes of their own, and each method has one cutoff for them and the slab. Atoms count as bonded within 1.22 times the sum of their covalent radii plus 0.1 Å, and hollows of different stacking aren't told apart.", "search": "The learned potential PET-MAD began 64 scans, and refined the lowest. Another learned potential climbed from 32 copies of the lowest tops. DFT tried 3 of the lowest paths, and a lower one may exist. Moves between sites and conformers are taken to be faster than the step. One calculator jumped between all these structures, which is the likely cause of any warning on its trajectory's energy.", "known_errors": ["Against 15 barriers of small molecules on Ru, Rh, Ir and NiAl, derived from measurements (three are those of functionals that match molecular beams, one of them RPBE), the mean absolute error was 0.41 eV (46% of the mean size) in rev-vdW-DF2, 0.50 (55%) in r²SCAN+rVV10, 0.35 (39%) in optB88-vdW and 0.16 (18%) in RPBE. On average rev-vdW-DF2 put the 7 from the gas 0.56 eV (77%) too low, the 5 splittings on the surface 0.29 eV (31%) too low and the 3 recombinations 0.28 eV (22%) too high. In rev-vdW-DF2, 29 differences between them of over 0.2 eV (0.87 on average) were 58% off, and 86% had the right sign. So rev-vdW-DF2 missed our pass mark (0.2 eV and 25%, with differences under 50% off and 85% right in sign). RPBE met it. Trends between faces are barely tested. No measured case had a halogen, a precursor or a large ligand, or was on Mo or a silicide.", "In all 26 whole reactions that were checked against tabulated enthalpies (of metal halides, carbonyls and RuO₄), all four methods put the way from the gaseous precursor to the film too far uphill, by a mean 1.6 to 1.9 eV a molecule (47% to 57% of the mean size). Their spread doesn't show this error, and how it's shared among the steps is unknown.", "A random 162 steps were searched again on PET-MAD alone, about three times as hard and from another seed. In rev-vdW-DF2 its top was over 0.1 eV lower (about 14% of a typical barrier) in 24, and that much higher in 11. Only 10 of the lower ones were converged saddles that lead to the products, and those were at most 0.5 eV lower.", "As a test of the program alone, VASP made r²SCAN+rVV10 single points on the same structures for 1099 steps of smaller fragments without spin. Its barriers differed from our DFT code's by a mean 0.004 eV (0.6% of their mean size), and by at most 0.03."], "outcome": "The top is a saddle that was converged on DFT's forces, with a negative curvature along its mode. DFT relaxations from its two sides gave the structures before and after it. Those could stop at 0.05 eV/Å, so either may be a shelf and no true minimum. It's the highest point of a path of several stages, not all of which DFT followed.", "top_above_the_reactants_eV": {"rev-vdW-DF2": 0.33, "r²SCAN+rVV10": 0.23, "optB88-vdW": 0.37, "RPBE": 0.88, "range": "0.65 eV, 144% of their mean size (0.14 eV without RPBE)"}, "top_above_the_free_molecule_eV": {"rev-vdW-DF2": -3.04, "r²SCAN+rVV10": -3.66, "optB88-vdW": -3.05, "RPBE": -0.48, "range": "3.18 eV, 124% of their mean size (0.62 eV without RPBE)", "signs": "agree"}, "reaction_energy_eV": {"rev-vdW-DF2": -0.74, "r²SCAN+rVV10": -0.96, "optB88-vdW": -0.57, "RPBE": -0.05, "range": "0.91 eV, 157% of their mean size (0.39 eV without RPBE)", "signs": "agree"}, "rates": {"about": "By transition-state theory, at kT/h over the highest in free energy of the top and the two sides, with no tunnelling, diffusion or count of equivalent paths. Where two fragments meet, a constant is per site, and is to be multiplied by both coverages. The adsorbate's atoms vibrate harmonically on a rigid slab, with imaginary modes and those under 50 cm⁻¹ raised to that, which understates the entropy of what is loosely bound.", "°C": [200, 300, 400], "forward": {"rev-vdW-DF2_zero_point_change_to_the_top_eV": -0.13, "rev-vdW-DF2_prefactor_over_the_top_at_300_°C_per_s": "3.5e+12", "log10_rate_constant_per_s": {"rev-vdW-DF2": [10.4, 10.8, 11.1], "r²SCAN+rVV10": [11.5, 11.7, 11.9], "optB88-vdW": [10.0, 10.5, 10.8], "RPBE": [4.6, 6.0, 7.0], "range": [6.9, 5.7, 4.9], "range_without_RPBE": [1.5, 1.2, 1.1]}}, "backward": {"rev-vdW-DF2_zero_point_change_to_the_top_eV": -0.05, "rev-vdW-DF2_prefactor_over_the_top_at_300_°C_per_s": "3.5e+13", "log10_rate_constant_per_s": {"rev-vdW-DF2": [2.5, 4.5, 5.9], "r²SCAN+rVV10": [1.3, 3.5, 5.0], "optB88-vdW": [4.0, 5.7, 6.9], "RPBE": [4.1, 5.8, 7.0], "range": [2.8, 2.3, 2.0], "range_without_RPBE": [2.7, 2.2, 1.9]}}, "from_the_gas": {"about": "Of an ideal gas that is trapped at every collision, and then either leaves or takes this step, on 15 sites a nm².", "collisions_per_site_and_s_at_10_Pa": [5100.0, 4600.0, 4300.0], "log10_chance_per_collision": {"rev-vdW-DF2": [0.0, 0.0, 0.0], "r²SCAN+rVV10": [0.0, 0.0, 0.0], "optB88-vdW": [0.0, 0.0, 0.0], "RPBE": [-0.5, -1.3, -1.9], "range": [0.5, 1.3, 1.9], "range_without_RPBE": [0.0, 0.0, 0.0]}}}, "in_rev-vdW-DF2": {"apart": {"Rh(EtCp)(CO)2*": "Rh to 3 Rh; C to 1 Rh (×2)", "Rh(CO)2*": "Rh to 3 Rh; C to 1 Rh; C to 3 Rh", "(EtCp)*": "C to 1 Rh (×5)"}, "along_the_path": {"before": {"eV_against_the_top_on_the_structures_mesh": -0.4, "parting_Rh1–C16_Å": 2.18, "bonded": "Rh to 3 Rh; C to 1 Rh (×5)"}, "top": {"eV_against_the_top_on_the_structures_mesh": 0.0, "parting_Rh1–C16_Å": 2.94, "bonded": "Rh to 3 Rh; C to 1 Rh (×5)"}, "after": {"eV_against_the_top_on_the_structures_mesh": -0.7, "parting_Rh1–C16_Å": 3.43, "bonded": "Rh to 3 Rh; C to 1 Rh (×7)"}}, "at_the_top": {"bonds_to_the_slab_Å": {"Rh1–Rh(s)": [2.53, 2.69, 2.73], "C10–Rh(s)": [2.23], "C12–Rh(s)": [2.16], "C14–Rh(s)": [2.19], "C18–Rh(s)": [1.96], "C20–Rh(s)": [1.96]}, "own_bonds_Å": {"C2–C6": 1.52, "C6–C9": 1.5, "C9–C10": 1.45, "C10–C12": 1.47, "C12–C14": 1.47, "C9–C16": 1.4, "C14–C16": 1.44, "Rh1–C18": 1.99, "C18–O19": 1.18, "Rh1–C20": 1.99, "C20–O21": 1.18}, "bader_charge_e": -0.36, "bader_charges_e": {"Rh1": 0.26, "C2": 0.02, "C6": 0.05, "C9": -0.03, "C10": -0.1, "C12": -0.12, "C14": -0.09, "C16": -0.07, "C18": 0.82, "O19": -1.09, "C20": 0.82, "O21": -1.09}, "work_function_eV": {"clean": 5.42, "with_it": 4.81}, "d_band_centre_of_the_bonded_atoms_when_clean_eV": -1.77, "largest_move_of_a_slab_atom_Å": 0.18, "wavenumbers_cm-1": "99i 43 46 60 73 83 96 111 145 161 175 205 210 214 267 280 342 375 389 393 410 418 430 451 488 550 625 704 724 743 761 803 822 879 936 951 983 1018 1026 1041 1161 1180 1212 1245 1284 1297 1324 1346 1385 1405 1425 1440 1772 1791 2717 2798 2890 2893 2976 3020 3036 3058 3063", "structure_Å": "Rh1 0.00 0.00 2.17; C2 3.09 -1.78 3.26; H3 3.61 -2.74 3.16; H4 3.15 -1.27 2.28; H5 3.64 -1.15 3.98; C6 1.64 -1.96 3.69; H7 1.62 -2.37 4.72; H8 1.15 -0.96 3.80; C9 0.78 -2.88 2.86; C10 1.21 -4.13 2.28; H11 2.16 -4.60 2.55; C12 0.01 -4.93 2.01; H13 -0.04 -5.98 2.37; C14 -1.14 -4.03 2.22; H15 -2.13 -4.41 2.50; C16 -0.62 -2.81 2.79; H17 -1.24 -2.03 3.24; C18 1.49 1.33 2.10; O19 2.02 1.86 3.02; C20 -1.51 1.29 2.11; O21 -2.06 1.80 3.02; Rh(s) 0.03 -1.26 -0.02; Rh(s) -1.38 1.13 0.16; Rh(s) 1.44 1.14 0.16; Rh(s) 1.42 -3.57 0.13; Rh(s) 0.03 -5.90 0.07; Rh(s) -1.35 -3.56 0.09"}}, "notes": ["Whatever has over nine atoms other than H is in a wider cell than the rest. Each energy is taken against its own cell's clean slab."], "doubts": ["Some of these results are doubtful; see the notes after them."], "notes_on_the_results": {"doubts": ["Rh(CO)2* has a ligand that touches its Rh only by another atom than the usual C, which is 2.59 Å away.", "On PET-MAD the molecule broke as it landed in 13 of 112 tries, so it probably also has a faster way to split than this one."]}, "run_times": ["a search for a fragment's poses with the learned potential PET-MAD (121 atoms): 2,122 s on 16 vCPUs (AMD EPYC).", "a search for a step's saddles with the learned potential PET-MAD (121 atoms): 4,442 s on 16 vCPUs (AMD EPYC).", "rev-vdW-DF2 search for a saddle and its ends in our DFT code, with the learned potential PET-MAD choosing the steps (121 atoms): 19,735 s on 16 vCPUs (Intel Xeon).", "rev-vdW-DF2 relaxation of a slab in our DFT code (100 atoms): 59 s on 16 vCPUs (AMD EPYC).", "rev-vdW-DF2 single point on a slab in our DFT code, with a search for lower electronic states, 3 runs (100 to 121 atoms): 39 to 1,844 s each on 16 vCPUs (AMD EPYC).", "r²SCAN+rVV10 single point on a slab in our DFT code, with a search for lower electronic states, 2 runs (100 to 121 atoms): 298 to 680 s each on 16 vCPUs (AMD EPYC, Intel Xeon).", "optB88-vdW single point on a slab in our DFT code, with a search for lower electronic states, 2 runs (100 to 121 atoms): 86 to 184 s each on 16 vCPUs (AMD EPYC).", "RPBE single point on a slab in our DFT code, with a search for lower electronic states, 2 runs (100 to 121 atoms): 68 to 124 s each on 16 vCPUs (AMD EPYC, Intel Xeon).", "searches for saddles and their ends with a learned potential, and not DFT (121 atoms): 27 s on one shared H100.", "rev-vdW-DF2 force constants of an adsorbate by finite differences in our DFT code, 4 runs (121 atoms): 1,202 to 1,783 s each on 16 vCPUs (AMD EPYC)."]}